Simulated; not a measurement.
{"formula": "NaScF4", "space_group": "P3_1", "property": "effective masses", "method": {"name": "r²SCAN without spin–orbit coupling or phonons, as the bare bands' conductivity masses, averaged over each edge's carriers at 300 K", "program": "The DFT code and BoltzTraP2 26.3.1"}, "notes": ["A carrier's mass is the harmonic mean over directions.", "The distance to the next band is the least at one k-point, among the states within 0.1 eV of the edge.", "A density-of-states mass gives the effective density of states at 300 K, and can lie under the conductivity mass where a band isn't parabolic.", "Coordinates of k are in the reciprocal axes of the conventional cell.", "The remaining notes are on the crystal's structure and ground state.", "The gap of a halide in r²SCAN is typically 25 to 35% too narrow, by our tests."], "caution": "Some of these results are doubtful; see the notes after them.", "structure": {"cell": {"a": 7.469, "c": 9.236}, "sites": [["Na", "3a", 0.0077, 0.1711, 0], ["Na", "3a", 0.1621, 0.499, 0.6997], ["Sc", "3a", 0.0339, 0.6934, 0.0247], ["Sc", "3a", 0.5002, 0.1514, 0.0307], ["F", "3a", 0.018, 0.241, 0.2468], ["F", "3a", 0.1451, 0.462, 0.4539], ["F", "3a", 0.1659, 0.5308, 0.9488], ["F", "3a", 0.1761, 0.0394, 0.4133], ["F", "3a", 0.3423, 0.2554, 0.1505], ["F", "3a", 0.3757, 0.3668, 0.5901], ["F", "3a", 0.498, 0.3708, 0.8939], ["F", "3a", 0.6017, 0.3947, 0.374]], "relaxed_in": "r²SCAN", "starting_structure": "a calculated one from the Materials Cloud three-dimensional crystals database, as copied in the data set Massive Atomic Diversity"}, "values": {"electron_mass_mₑ": 12, "electron_masses_by_direction_mₑ": {"in the ab plane": 18, "along c": 7.2}, "electron_density_of_states_mass_mₑ": 12, "effective_density_of_conduction_states_at_300_K_per_cm3": 9.9e+20, "conduction_bottom_at": "near k = (0, 0, 0.12)", "distance_to_the_next_conduction_band_eV": 0.0, "hole_mass_mₑ": 32, "hole_masses_by_direction_mₑ": {"in the ab plane": 49, "along c": 19}, "hole_density_of_states_mass_mₑ": 22, "effective_density_of_valence_states_at_300_K_per_cm3": 2.6e+21, "valence_top_at": "A", "distance_to_the_next_valence_band_eV": 0.0}, "ground_state": {"method": "r²SCAN", "program": "dft", "energy_above_hull_meV_per_atom": 6, "magnetic_order": "none"}, "notes_on_the_results": {"notes": ["The remaining notes are on the crystal's structure and ground state.", "The crystal lies 6 meV per atom above another structure of this formula, in space group P3_1 too but with its atoms arranged differently."], "on_the_method": {"known_error": "We have no test on bands as narrow as its electrons' and holes', whose masses depend strongly on the functional, and whose real carriers often hop as small polarons."}}, "run_times": {"this_property": ["r²SCAN single point with band energies, 4 runs (36 atoms, 18 k-points): from 16 s (bands at 28 k-points) to 2.0 min (bands at 320 k-points) on 16 vCPUs (AMD EPYC), summing to 4.9 min.", "r²SCAN single point with band energies, 2 runs (36 atoms, 18 k-points): 14 s (bands at 2 k-points) and 15 s (bands at 3 k-points) on 4 vCPUs (AMD EPYC).", "BoltzTraP2, band interpolation and Boltzmann transport (36 atoms, 23 bands, 150 irreducible k-points): 11 s on 4 vCPUs (AMD EPYC).", "Together these used 81 vCPU-minutes."]}}